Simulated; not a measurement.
{"formula": "In2AsP", "space_group": "R3m", "property": "lattice thermal conductivity", "of": {"temperature_K": 600}, "method": {"name": "the phonons' Boltzmann equation with three-phonon, four-phonon and isotope scattering, and wave-like tunnelling between branches, on forces from r²SCAN+rVV10", "program": "The DFT code, phono3py 4.13 and FourPhonon 1.3, with our own scripts for the force constants", "known_error": "In our test of r²SCAN near 300 K on 44 crystals that are bonded in three dimensions, it lay typically 13% above single crystals' measured values and 50% above polycrystals', and one in ten was off by a factor of 2."}, "notes": ["As and P are ordered here on sites with like surroundings, over which a real sample may mix them at random. The conductivity is the ordered model's. Scattering by disorder is left out, so the disordered alloy's may be several times lower, above all where it mixes unlike masses.", "The conductivity is a mean over directions, for the perfect lattice as it is at 0 K, whether or not that survives to this temperature.", "The force constants were fitted to the forces in 150 randomly displaced supercells, with Born charges found by perturbation theory with r²SCAN.", "The strongest bonds set the cubic forces' share, which says little of a loosely held atom.", "The carriers' medians are weighted by the heat that each mode carries, and that of the free path needn't be the product of the other two. These medians follow whichever modes still carry the heat, so more scattering can raise them.", "Branches are counted from the lowest at each wavevector.", "The phonons' mesh has 3,249 wavevectors, and a listed mode's share of the heat is that of all its equivalent wavevectors together. The modes nearest Γ also stand for the longer waves that the mesh misses, so their shares, and those of the lowest frequencies, depend on the mesh. The four-phonon rates are sampled at random, so the lifetime and share of a mode that is scattered mostly that way can be far off.", "Tunnelling between branches is in the conductivity, and is left out of the shares of the heat and of the medians. Tunnelling isn't calculated again for any figure in grains, with one isotope or without four-phonon scattering.", "The grains' walls are taken to scatter every phonon.", "Wavevectors q are in the reciprocal axes of the conventional cell."], "caution": "Some of these results are doubtful; see the notes after them.", "values": {"conductivity_W_per_m_K": 12, "conductivity_by_axis_W_per_m_K": {"a": 12, "b": 12, "c": 12}, "isotopically_pure_conductivity_W_per_m_K": 12, "conductivity_in_100_nm_grains_W_per_m_K": 4.8, "lattice_thermal_diffusivity_mm2_per_s": 7.9, "isochoric_heat_capacity_MJ_per_m3_K": 1.52, "heat_carriers": {"median_free_path_nm": 250, "median_speed_km_per_s": 2.3, "median_lifetime_ps": 110, "percent_of_heat_capacity_that_carries_half_the_heat": 0.79}, "frequency_below_which_heat_is_carried_cm-1": {"50%": 37, "90%": 79}, "percent_of_heat_by_frequency_cm-1": {"0 to 20": 9, "20 to 40": 48, "40 to 60": 26, "60 to 80": 8, "80 to 100": 4, "100 to 120": 3, "over 120": 3}, "percent_of_heat_by_branch": {"1": 25, "2": 33, "3": 24, "4": 6, "5": 11, "6": 1, "7 to 12": 0}, "modes_that_carry_the_most_heat": [{"branch": 3, "at": "q = (1/19, 0, 0)", "equivalent_wavevectors": 6, "frequency_cm-1": 22, "speed_km_per_s": 4.7, "lifetime_ps": 210, "percent_of_heat": 4.7}, {"branch": 3, "at": "q = (1/19, 0, 1/3)", "equivalent_wavevectors": 6, "frequency_cm-1": 31, "speed_km_per_s": 4.3, "lifetime_ps": 190, "percent_of_heat": 3.5}, {"branch": 3, "at": "q = (1/19, 1/19, 0)", "equivalent_wavevectors": 6, "frequency_cm-1": 37, "speed_km_per_s": 4.2, "lifetime_ps": 190, "percent_of_heat": 2.8}, {"branch": 3, "at": "q = (0, 0, 1/3)", "equivalent_wavevectors": 2, "frequency_cm-1": 26, "speed_km_per_s": 4.9, "lifetime_ps": 240, "percent_of_heat": 2.5}, {"branch": 3, "at": "q = (0, 1/19, 1/3)", "equivalent_wavevectors": 6, "frequency_cm-1": 33, "speed_km_per_s": 4.4, "lifetime_ps": 120, "percent_of_heat": 2.3}, {"branch": 3, "at": "q = (1/19, 1/19, 1/3)", "equivalent_wavevectors": 12, "frequency_cm-1": 43, "speed_km_per_s": 4.2, "lifetime_ps": 86, "percent_of_heat": 2.3}, {"branch": 2, "at": "q = (1/19, 0, 0)", "equivalent_wavevectors": 6, "frequency_cm-1": 12, "speed_km_per_s": 2.5, "lifetime_ps": 360, "percent_of_heat": 2.2}, {"branch": 2, "at": "q = (1/19, 1/19, 1/3)", "equivalent_wavevectors": 12, "frequency_cm-1": 24, "speed_km_per_s": 2.4, "lifetime_ps": 200, "percent_of_heat": 1.7}], "heat_capacity_weighted_anharmonic_linewidth_percent_of_frequency": 1.9, "cubic_forces_at_classical_thermal_displacements_percent_of_harmonic": 25, "four_phonon_percent_of_heat_carrying_phonons_scattering": 43, "tunnelling_percent_of_conductivity": 1}, "structure": {"cell": {"a": 4.23, "c": 20.728}, "sites": [["In", "3a", 0, 0, 0], ["In", "3a", 0, 0, 0.4955], ["As", "3a", 0, 0, 0.6224], ["P", "3a", 0, 0, 0.1231]], "relaxed_in": "r²SCAN+rVV10", "starting_structure": "a calculated one from the Alexandria database"}, "ground_state": {"method": "r²SCAN+rVV10", "program": "dft", "energy_above_hull_meV_per_atom": 6, "magnetic_order": "none"}, "notes_on_the_results": {"notes": ["The conductivity would be 107% higher without four-phonon scattering, and unchanged in the relaxation-time approximation. The rise without four-phonon scattering is more than those collisions' share suggests, partly since it rests on modes with little other scattering, which are sampled coarsely.", "Our own correction for the longest sound waves, which phono3py's mesh samples poorly, gives 10% of the conductivity.", "A separate calculation of its harmonic spectrum, by frozen waves, found no imaginary mode at its own wavevectors.", "The remaining notes are on the crystal's structure and ground state.", "At its size, the gap in r²SCAN+rVV10 is typically 20 to 40% too narrow, by our tests, and can be under half the real one."]}, "run_times": {"this_property": ["Drawing of randomly displaced supercells: 1 s on 4 vCPUs (AMD EPYC).", "r²SCAN+rVV10 single point, 62 runs: from 7 s (20 atoms, 18 k-points) to 18 s (32 atoms, 24 k-points) on 16 vCPUs (AMD EPYC), summing to 11 min.", "r²SCAN+rVV10 single point, 92 runs: from 8 s (16 atoms, 2×2×2 k-mesh) to 28 s (24 atoms, 12 k-points) on 4 vCPUs (AMD EPYC), summing to 29 min.", "r²SCAN DFPT permittivity and Born charges with their ground state (4 atoms, 392 k-points, 392-point k-mesh for the density and further k-points of its own for the field's response): 36 s on 16 vCPUs (AMD EPYC).", "phono3py and FourPhonon, phonon Boltzmann transport with three-phonon scattering and randomly sampled four-phonon processes, after a fit of force constants to given forces (4 atoms, 3,249 three-phonon q-points): 2.4 min on 16 vCPUs (AMD EPYC).", "Together these used 5.7 vCPU-hours."]}}